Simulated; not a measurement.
{"formula": "KHgMnBr5", "space_group": "C2/c", "property": "electric field gradients and quadrupole couplings", "method": {"name": "r²SCAN+U+rVV10 (U = 1.7 eV on Mn)", "program": "dft", "known_error": "These runs use the DFT code's usual PAW data, as the ground state did."}, "notes": ["The gradients are for atoms at rest. Vzz is the tensor's principal value of largest size. A coupling is the size of eQVzz/h, for the isotope's tabulated quadrupole moment Q (Stone, IAEA, INDC(NDS)-0833, 2021). A site's number counts its element's sites in the structure's order.", "Spin–orbit coupling is left out, which can move the gradients at and beside Hg. In our tests it moved some heavy elements' by next to nothing, and Bi's in Bi₂Se₃ by over half.", "We haven't compared a gradient at Hg with measurement, so the known error doesn't cover it.", "The gradients are those of the magnetic state, whose order, uneven filling of the orbitals or slight distortion can give a site a gradient or an asymmetry that the structure's symmetry forbids. Where it makes a site's atoms differ, the largest is given. An NQR line leaves out the hyperfine field of that order, which would split it.", "The remaining notes are on the crystal's structure and ground state.", "In our tests on five chlorides and bromides, the gap in r²SCAN with a U was up to 1.5 eV too narrow.", "r²SCAN+U+rVV10 can choose the wrong magnetic order, or give one to a crystal that really has none."], "caution": "Some of these results are doubtful; see the notes after them.", "values": {"sites": {"K": {"Vzz_1e21_V_per_m2": 1.35, "asymmetry": 0.53, "isotope": "39K", "quadrupole_coupling_size_MHz": 1.98, "highest_NQR_line_MHz": 1.03}, "Hg": {"Vzz_1e21_V_per_m2": -19.3, "asymmetry": 0.4, "Vzz_axis": "towards a neighbouring Br", "isotope": "201Hg", "quadrupole_coupling_size_MHz": 180, "highest_NQR_line_MHz": 92.5}, "Mn": {"Vzz_1e21_V_per_m2": -1.18, "asymmetry": 0.96, "isotope": "55Mn", "quadrupole_coupling_size_MHz": 9.4, "highest_NQR_line_MHz": 2.5}, "Br1": {"Vzz_1e21_V_per_m2": 35.9, "asymmetry": 0.78, "isotope": "79Br", "quadrupole_coupling_size_MHz": 268, "highest_NQR_line_MHz": 147}, "Br2": {"Vzz_1e21_V_per_m2": 16.4, "asymmetry": 0.75, "isotope": "79Br", "quadrupole_coupling_size_MHz": 122, "highest_NQR_line_MHz": 66.5}, "Br3": {"Vzz_1e21_V_per_m2": 16.0, "asymmetry": 0.57, "isotope": "79Br", "quadrupole_coupling_size_MHz": 119, "highest_NQR_line_MHz": 62.8}}}, "structure": {"cell": {"a": 9.24, "b": 12.504, "c": 9.556, "beta": 111.1}, "sites": [["K", "4e", 0, 0.3576, 0.25], ["Hg", "4a", 0, 0, 0], ["Mn", "4e", 0, 0.6826, 0.25], ["Br", "4e", 0, 0.0907, 0.25], ["Br", "8f", 0.1338, 0.2045, 0.618], ["Br", "8f", 0.1786, 0.4318, 0.9573]], "relaxed_in": "r²SCAN+U+rVV10 (U = 1.7 eV on Mn)", "starting_structure": "a calculated one from the Alexandria database"}, "ground_state": {"method": "r²SCAN+U+rVV10", "program": "dft", "energy_above_hull_meV_per_atom": 62, "magnetic_order": "antiferromagnetic"}, "notes_on_the_results": {"notes": ["Where the asymmetry is near 1, Vzz's sign and axis say little."]}, "run_times": {"this_property": ["r²SCAN+U+rVV10 single point with electric field gradients (32 atoms, 48 k-points, spin-polarised): 60 s on 16 vCPUs (Intel Xeon)."]}}